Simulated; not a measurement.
{"formula": "La3CoTe", "space_group": "P6_3/m", "property": "plasma frequency and Fermi velocity", "method": {"name": "r²SCAN+rVV10", "program": "The DFT code and BoltzTraP2 26.3.1", "known_error": "In our tests on 28 metals, its plasma frequencies missed the measured ones by 13% in the median and were mostly too high, most of all in the magnets Fe and FeSn, at 1.7 and 2.6 times the measured."}, "notes": ["BoltzTraP2 interpolated the bands from 1425 irreducible k-points. The sums over the Fermi surface are at 300 K, without spin–orbit coupling. The plasma frequency is Drude's, unscreened. All electrons are taken to have one mean free path λ, which isn't calculated. Correlations that make electrons heavier are left out.", "These are the figures of the magnetic order that is given, and can change much with that order.", "The remaining notes are on the crystal's structure and ground state.", "r²SCAN+rVV10 can give a metal moments that are too large, or that the real one lacks, and can choose the wrong order."], "caution": "The crystal's structure or ground state is in some doubt; see the notes after the results.", "values": {"plasma_frequency_eV": 2.04, "rms_fermi_velocity_1e5_m_per_s": 2.9, "resistivity_times_mean_free_path_1e-16_ohm_m2": 37.2, "lowest_plasma_frequency_eV": 1.76, "highest_plasma_frequency_eV": 2.5, "resistivity_times_mean_free_path_along_best_axis_1e-16_ohm_m2": 23.3, "resistivity_times_mean_free_path_along_worst_axis_1e-16_ohm_m2": 53.1, "spin_polarisation_of_current_percent": 22}, "structure": {"cell": {"a": 8.466, "c": 4.616}, "sites": [["La", "6h", 0.3549, 0.0745, 0.25], ["Co", "2a", 0, 0, 0.25], ["Te", "2c", "1/3", "2/3", 0.25]], "relaxed_in": "r²SCAN+rVV10", "starting_structure": "a calculated one from the Alexandria database"}, "ground_state": {"method": "r²SCAN+rVV10", "program": "dft", "energy_above_hull_meV_per_atom": 50, "magnetic_order": "ferromagnetic"}, "notes_on_the_results": {"notes": ["The plasma frequency is 1.76 eV in the ab plane and 2.50 along c, with a root mean square of 2.04.", "The resistivity times λ is 53.1 × 10⁻¹⁶ Ω m² in the ab plane and 23.3 along c, with a harmonic mean of 37.2.", "The mean plasma frequency is 1.59 eV for the majority spin and 1.27 eV for the minority spin, which add in squares. In these sums the two spins have 0.22 and 0.32 states per eV and atom, with root-mean-square velocities of 3.58 and 2.34 × 10⁵ m/s. With one relaxation time, the current's spin polarisation is 22%, in favour of the majority spin.", "The remaining notes are on the crystal's structure and ground state.", "The crystal's relaxation moved far from the starting structure.", "The crystal's relaxation began in space group P2_1/m with 10 atoms in the primitive cell, and ended within 0.03 Å of the higher symmetry of space group P6_3/m.", "The crystal lies 50 meV per atom above another structure of this formula, one built by analogy with a form of La₃CoSb, in space group Pnma."]}, "run_times": {"this_property": ["r²SCAN+rVV10 single point with band energies, 9 runs (10 atoms, 336 k-points, spin-polarised): from 40 s (bands at 200 k-points) to 2.6 min (bands at 475 k-points) on 16 vCPUs, summing to 15 min.", "BoltzTraP2, band interpolation and Boltzmann transport, 4 runs (10 atoms): from 4 s (16 bands, 78 irreducible k-points) to 11 s (18 bands, 1,425 irreducible k-points) on 4 vCPUs (AMD EPYC), summing to 23 s.", "Together these used 4.0 vCPU-hours."]}}